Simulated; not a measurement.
{"formula": "FeRhPdPt", "space_group": "I-4m2", "property": "orbital make-up of the electronic states", "method": {"name": "r²SCAN, with Löwdin's projections of the states", "program": "our DFT code", "known_error": "In our tests on 61 crystals, our DFT code and VASP agreed within 0.05 eV on a centre and 1 point on a share nine times in ten, but another choice of orbitals often changes a share by 10 to 60% of itself, and typically moves a centre by 0.1 eV, or by 0.3 for an early metal's d and 0.7 for a metal's p."}, "notes": ["Our DFT code projects the states on free atoms' orbitals, made orthogonal by Löwdin's method, and our own script averages over energy, so counts and shares are approximate.", "A shell's centre is the mean energy of the middle 80% of its filled states, over all its element's atoms, and its marks are the means around their 10% and 90% points. Its count includes its share of the bonds, so a formally empty shell has one too.", "Energies are from the Fermi level, and states are counted down to −12 eV. A shell may have gaps between its marks, so its centre is a mean and needn't be a level. Weight in a distant band can pull a mark far out, and the centre too.", "Densities of states are of both spins, and are converged to about 5%, except beside narrow peaks and in dips. Those at the Fermi level are averaged over about 0.1 eV, so beside a steep edge they take in its tail.", "The rest of the states lies in shells that aren't named, such as most elements' outer s, or in no orbital, as between the atoms. Most metals' empty p shells aren't projected on, so their neighbours' counts and shares take in part of that weight.", "These states are calculated without spin–orbit coupling, which would split Pt 5d.", "The remaining notes are on the crystal's structure and ground state.", "r²SCAN puts the magnetic metals Cr, Fe and Co too low in energy beside many of their compounds, so one that has been made can seem unstable, most of all where that element is among its competing phases.", "The magnetic orders were compared without spin–orbit coupling, which is strong on Rh, and can change which is lowest.", "r²SCAN can give a metal moments that are too large, or that the real one lacks, and can choose the wrong order."], "structure": {"cell": {"a": 3.832, "c": 7.768}, "sites": [["Fe", "2a", 0, 0, 0], ["Rh", "2b", 0, 0, 0.5], ["Pd", "2c", 0, 0.5, 0.25], ["Pt", "2d", 0, 0.5, 0.75]], "relaxed_in": "r²SCAN", "starting_structure": "a calculated one from the Alexandria database"}, "values": {"filled_shells": {"Fe 3d": {"electrons_per_atom": 6.4, "centre_eV": -3.72, "lower_mark_eV": -5.6, "upper_mark_eV": -1.1}, "Rh 4d": {"electrons_per_atom": 8.3, "centre_eV": -2.68, "lower_mark_eV": -5.4, "upper_mark_eV": -0.7}, "Pd 4d": {"electrons_per_atom": 9.2, "centre_eV": -3.45, "lower_mark_eV": -5.7, "upper_mark_eV": -1.2}, "Pt 5d": {"electrons_per_atom": 9.0, "centre_eV": -3.58, "lower_mark_eV": -5.7, "upper_mark_eV": -1.1}}, "states_at_the_fermi_level_per_eV_per_atom": 0.53, "mean_states_per_eV_per_atom_in_ranges_from_the_fermi_level": {"−1.5 to 0 eV": 1.09, "−0.3 to 0 eV": 0.45, "0 to 0.3 eV": 0.67, "0 to 1.5 eV": 0.92}, "shares_at_the_fermi_level_percent": {"Rh 4d": 36, "Fe 3d": 17, "Pt 5d": 16, "Pd 4d": 14, "the rest": 16}, "states_at_the_fermi_level_per_eV_per_atom_of_its_element": {"Fe 3d": 0.37, "Rh 4d": 0.77, "Pd 4d": 0.3, "Pt 5d": 0.35}}, "ground_state": {"method": "r²SCAN", "program": "our DFT code", "energy_above_hull_meV_per_atom": 54, "magnetic_order": "ferromagnetic"}, "notes_on_the_results": {"notes": ["Within 1.5 eV of the Fermi level the density of states, per eV and atom and averaged over about 0.1 eV, is highest (1.42) at −1.25 eV. Within 1.5 eV of the Fermi level it is lowest (0.43) at −0.15 eV."]}, "run_times": {"this_property": ["Our DFT code, r²SCAN single point with density of states (4 atoms, 10×10×10 k-mesh, 19×19×19 k-mesh for the density of states, spin-polarised): 51 s on 16 vCPUs (Intel Xeon)."]}}